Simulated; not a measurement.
{"formula": "VO2", "space_group": "Pca2_1", "property": "magnetic ground state among collinear orders", "method": {"name": "r²SCAN+U (U = 1 eV on V)", "program": "dft", "known_error": "On oxides and halides with a U in our tests, it told rightly whether a magnet has a net moment or is an antiferromagnet in 158 of 184, missed measured ordered moments by 0.3 μB on average, and gave an order to 10 of 11 that really have none. Its competing phases and elements may have used one too. Put on one zero, their energies agreed within 0.13 meV per atom in nine of ten, but about one magnetic run in fifty ended in another state."}, "notes": ["The moments are spins alone, and a site's is that within a sphere whose radius is about 0.4 of its atom's shortest bond.", "A label such as O1 counts that element's sites, in the structure's order.", "A U can give moments to a compound with one d electron that really has none, as it does the metal SrVO₃, and VO₂, whose ions really pair.", "With a U, an order of the d orbitals can distort a crystal far more than it really does."], "caution": "Some of these results are doubtful; see the notes after them.", "structure": {"cell": {"a": 5.36, "b": 4.473, "c": 4.896}, "sites": [["V", "4a", 0.0823, 0.249, 0], ["O", "4a", 0.1143, 0.479, 0.3475], ["O", "4a", 0.1305, 0.0269, 0.6713]], "relaxed_in": "r²SCAN+U (U = 1 eV on V)", "starting_structure": "a calculated one from the Open Quantum Materials Database"}, "values": {"magnetic_order": "ferromagnetic", "kind_of_order_is_decided_in_this_method": true, "net_moment_μB_per_formula_unit": 1.0, "magnetisation_T": 0.4, "site_moments_μB": {"V": 0.84, "O1": -0.09, "O2": -0.06}, "list_of_orders": [{"order": "parallel spins", "energy_meV_per_magnetic_atom": 0}, {"order": "spins opposed in all of the V–V pairs at 3.04 Å, none at 3.43 Å, all at 3.49 Å and none at 4.47 Å", "energy_meV_per_magnetic_atom": 21}, {"order": "spins opposed in half of the V–V pairs at 3.04 Å, half at 3.43 Å, none at 3.49 Å and none at 4.47 Å", "energy_meV_per_magnetic_atom": 34}, {"order": "spins opposed in none of the V–V pairs at 3.04 Å, half at 3.43 Å, half at 3.49 Å and all at 4.47 Å", "energy_meV_per_magnetic_atom": 41}]}, "ground_state": {"method": "r²SCAN+U", "program": "dft", "energy_above_hull_meV_per_atom": 0}, "notes_on_the_results": {"notes": ["By their coarse meshes of k-points, the list's energies can be several meV off.", "The crystal's relaxation began in space group Pbcn with 12 atoms in the primitive cell, and didn't keep that symmetry.", "This is the lowest state found from 15 collinear starts. The list's distances and energies, per V, are from rougher runs with fewer k-points, on the structure relaxed from parallel spins. With the two compared states relaxed and with the full k-points, the best other state lies 20 meV per V higher. The list leaves out further states, from +41 up.", "The electrons with a U may settle in several states, and this is the lowest that a search found in this cell. The orbitals with a U have less symmetry than the starting structure, and the atoms were free to follow."]}}